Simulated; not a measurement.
{"formula": "LiIO3", "space_group": "P6_3", "property": "quasiparticle band gap", "method": {"name": "G₀W₀ from r²SCAN, without phonons or spin–orbit coupling, but for the values that name the coupling", "program": "dft", "known_error": "In our tests on 25 oxides such as SnO₂, CaO and LaAlO₃, G₀W₀ from r²SCAN missed 12 measured band gaps by 0.4 eV on average, either way, and lay 0.3 above 13 edges of absorption."}, "notes": ["For the gap with spin–orbit coupling, each band edge is moved as the coupling moves it in r²SCAN.", "Excitons absorb light below this gap: by some tens of meV in a covalent semiconductor, by up to several tenths of an eV in an oxide, and by 1 to 4 eV where molecular ions or separate groups, such as NO₂⁻ or VO₄³⁻, hold them.", "The DFT code gives the quasiparticle levels, and our own scripts extrapolate them in plane waves and k-points and interpolate them onto a denser mesh of k-points.", "Coordinates of k are in the reciprocal axes of the conventional cell."], "values": {"band_gap_eV": 6.26, "gap_type": "indirect", "valence_top_at": "near k = (0.23, 0.06, 0)", "conduction_bottom_at": "K", "least_direct_gap_eV": 6.4, "least_direct_gap_at": "near k = (0.33, 0.33, 0.06)", "numerical_error_eV": 0.08, "quasiparticle_weight_at_valence_top": 0.76, "quasiparticle_weight_at_conduction_bottom": 0.82, "gap_between_the_same_states_in_r²SCAN_eV": 4.26, "gap_between_the_same_states_with_bare_exchange_eV": 13.3, "band_gap_with_spin_orbit_eV": 6.22, "gap_type_with_spin_orbit": "indirect, but nearly direct", "least_direct_gap_with_spin_orbit_eV": 6.28}, "measured": ["The measured band gap is 4.43 eV, an indirect gap, at room temperature, taken here to be of the form with space group P6_3 (quoted by Van Troeye et al., Optical Materials, 2014).", "A measured gap includes the effects of vibrations and of spin–orbit coupling, which usually narrow it, and an optical one is lower again by the exciton's binding. Where the gap is indirect, a value that isn't said to be direct or indirect may be the lowest direct gap.", "Measured: band gap 4.0 eV (room-temperature experimental gap).", "Measured: band gap 4.0 eV (298 K)."], "structure": {"cell": {"a": 5.477, "c": 5.142}, "sites": [["Li", "2a", 0, 0, 0], ["I", "2b", "1/3", "2/3", 0.0716], ["O", "6c", 0.0956, 0.7551, 0.2376]], "relaxed_in": "r²SCAN", "starting_structure": "a measured one from the Crystallography Open Database"}, "ground_state": {"method": "r²SCAN", "program": "dft", "energy_above_hull_meV_per_atom": 0, "band_gap_eV": 4.26, "band_gap_with_spin_orbit_eV": 4.19, "magnetic_order": "none"}, "notes_on_the_results": {"notes": ["On 108 k-points, with the screening and the empty bands cut off at 100 eV, G₀W₀'s gap is an unconverged 5.95 eV. Extrapolating the mesh, from 48 and 108 points, changes that by −0.01 eV. Extrapolating the basis, by runs with harder PAW files and cutoffs of up to 260 eV on a coarser mesh, and by a remainder that is fitted to higher cutoffs in small cells, changes it by +0.31 eV. The numerical error is about ±0.08 eV, mostly from the basis."]}, "run_times": {"this_property": ["G₀W₀@r²SCAN quasiparticle energies with their ground state, 5 runs (10 atoms): from 9 s (6 k-points, 341 bands, 100 eV screening cutoff) to 2.4 min (6 k-points, 1,310 bands, 260 eV screening cutoff) on 4 vCPUs (Intel Xeon), summing to 4.6 min.", "G₀W₀@r²SCAN quasiparticle energies with their ground state (10 atoms, 108 k-points, 341 bands, 100 eV screening cutoff): 15 s on 16 vCPUs (AMD EPYC).", "r²SCAN single point with band energies, 2 runs (10 atoms, 5×5×5 k-mesh): 7 s (bands at 2 k-points) and 8 s (bands at 18 k-points) on 4 vCPUs (Intel Xeon).", "r²SCAN+SOC single point with band energies (10 atoms, 5×5×5 k-mesh, with a search for the band edges over many further k-points): 9 s on 16 vCPUs (Intel Xeon).", "Together these used 26 vCPU-minutes."]}}